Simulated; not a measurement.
{"formula": "CaFeZnP", "space_group": "P4/nmm", "property": "altermagnetism and spin splitting", "method": {"name": "r²SCAN", "program": "dft", "known_error": "Its classing of a given order agreed with a second analysis for all 137 antiferromagnets in our tests, so it is as sure as the calculated order and structure."}, "notes": ["In the calculated order, spins are opposed in half of the Fe–Fe pairs at 2.63 Å and in all at 3.73 Å. The real crystal's pattern can be another.", "The remaining notes are on the crystal's structure and ground state.", "r²SCAN puts the magnetic metals Cr, Fe and Co too low in energy beside many of their compounds, so one that has been made can seem unstable, most of all where that element is among its competing phases.", "In square sheets of Fe in tetrahedra, r²SCAN gives moments that are too large, and often a gap. Real crystals with such sheets are mostly metals, with smaller moments or, as in FeSe and LiFeAs, no magnetic order.", "r²SCAN can give a metal moments that are too large, or that the real one lacks, and can choose the wrong order."], "caution": "The crystal's structure or ground state is in some doubt; see the notes after the results.", "values": {"is_altermagnet": false, "largest_spin_moment_within_a_sphere_μB": 2.29}, "structure": {"origin_choice": 2, "cell": {"a": 3.725, "c": 10.863}, "sites": [["Ca", "2c", 0.25, 0.25, 0.2467], ["Fe", "2a", 0.75, 0.25, 0], ["Zn", "2b", 0.75, 0.25, 0.5], ["P", "2c", 0.25, 0.25, 0.8778]], "relaxed_in": "r²SCAN", "starting_structure": "a calculated one from the Alexandria database"}, "ground_state": {"method": "r²SCAN", "program": "dft", "energy_above_hull_meV_per_atom": 192, "magnetic_order": "antiferromagnetic"}, "notes_on_the_results": {"notes": ["It isn't an altermagnet, since a translation takes one spin's atoms to the other's, which makes the two spins' bands the same at every k-point. None of the orders that were searched is one.", "The remaining notes are on the crystal's structure and ground state.", "In its magnetic order, a distortion strains the crystal by up to 1.2%, which is averaged out in the structure that is given."]}}